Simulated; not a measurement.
{"formula": "CuGa3P2Se2", "space_group": "P-4m2", "property": "core-level binding energy in X-ray photoemission", "of": {"line": "Se 3d5/2"}, "method": {"name": "HSE06 without the valence electrons' spin–orbit coupling, with a core electron taken out of one atom in a supercell of 64 atoms, and the valence electrons relaxed (ΔSCF)", "program": "dft", "known_error": "In our tests without moments, this calculation in HSE06 put 15 measured lines of elements past Ti too low by 0.4 to 2.8 eV, so only differences between one element's crystals should be set against measurements."}, "notes": ["The hole leaves the supercell charged. The DFT code adds 0.20 eV for its periodic images, with the electrons' permittivity of 9.3 to 9.7 that it gives in r²SCAN.", "Counted from the valence band's top, an energy tells as much of that top as of the atom's charge, and a spectrum that is counted from the Fermi level would lie higher.", "The energies are the calculation's own, with no measured line to set their scale. In the supercell, the DFT code's search for a lower state of the electrons was off. Satellites, vibrations and surfaces are left out.", "The remaining notes are on the crystal's structure and ground state.", "r²SCAN puts Cu's and Ag's filled d levels too high, so such a compound's gap is typically 0.6 to 1.1 eV too narrow, and can close."], "structure": {"cell": {"a": 3.884, "c": 11.143}, "sites": [["Cu", "1a", 0, 0, 0], ["Ga", "1d", 0, 0, 0.5], ["Ga", "2f", 0.5, 0.5, 0.2578], ["P", "2g", 0, 0.5, 0.3783], ["Se", "2g", 0, 0.5, 0.8745]], "relaxed_in": "r²SCAN", "starting_structure": "a calculated one, made by putting other elements into a structure from the Materials Project or the Crystallography Open Database and relaxing it with the learned potential PET-OMat"}, "values": {"binding_energy_from_the_valence_band_top_eV": 53.43, "counted_from": "the valence band's top"}, "ground_state": {"method": "r²SCAN", "program": "dft", "energy_above_hull_meV_per_atom": 8, "magnetic_order": "none"}, "notes_on_the_results": {"notes": ["The same calculation in plain r²SCAN gives 54.99 eV. Part of that difference is the core's own, and alike in all of the element's crystals."]}, "run_times": {"this_property": ["HSE06 single point (8 atoms, 64 k-points): 17 s on 16 vCPUs (AMD EPYC).", "r²SCAN DFPT permittivity and Born charges with their ground state (8 atoms, 196 k-points, further k-points of its own for the field's response): 40 s on 16 vCPUs (AMD EPYC).", "pydefect, image-charge correction: 2 s on 4 vCPUs (Intel Xeon).", "HSE06 ΔSCF core-level binding energy from a ground state and a spin-polarised core-hole run (64 atoms, 8 k-points): 49 min on 32 vCPUs (Intel Xeon).", "r²SCAN single point (8 atoms, 64 k-points): 10 s on 4 vCPUs (AMD EPYC).", "r²SCAN ΔSCF core-level binding energy from a ground state and a spin-polarised core-hole run (64 atoms, 8 k-points): 4.3 min on 16 vCPUs (AMD EPYC).", "Together these used 28 vCPU-hours."]}}